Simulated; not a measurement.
{"defect": "a vacancy of N", "place": "6.1 Å into the GaN from interface 2, the N face, (000-1), of GaN under Al₂SiO₅", "stack": "Al₂SiO₅ on GaN(0001)", "series": ["the N vacancy in a stack of Al₂SiO₅ on GaN(0001), by its depth at interface 2, the N face, (000-1), of GaN under Al₂SiO₅"], "model": "The clean cell has 275 atoms and is 11.5 × 11.5 Å in the plane. It repeats 13 Å of GaN and 11 Å of amorphous Al₂SiO₅, with no vacuum. The cell is a periodic stack of 13 Å of GaN(0001), at its own r²SCAN lattice in the plane, and 11 Å of amorphous Al₂SiO₅, of about 2.8 g/cm³. The channel's two faces have 14 Ga–O, 7 N–Al, 5 N–Si, 3 N–H and 1 Ga–H bonds. The film has just enough oxygen to close every shell. The learned potentials NEP89 and PET-MAD melted the film and cooled it over about 110 ps, with restraints that kept the faces' chosen bonds, the layers and a small dipole, and kept it from crystallising. It was chosen from several such quenches for a clean gap and a weak field in the channel, in r²SCAN. r²SCAN made and undid 12 defects in it, to let it settle, and relaxed its atoms and its period. A real interface has many local structures, and this is only one model.", "method": "Plane-wave PAW DFT in our DFT code, with waves that fade out about a cutoff of 510 eV and end at 561, the one k-point (¼, ¼, ¼) and 0.01 eV of Gaussian smearing. The meta-GGA r²SCAN and the screened hybrid HSE06 each relaxed all the atoms, at a fixed lattice. The learned potential PET-MAD, which knows no charge, relaxed 86 starts near this site and proposed 30 forms. Rough neutral single points, and then the relaxed states' orbitals, suggested which charges could be stable with the Fermi level between about -0.2 and 3.5 eV on HSE06's scale below. No charge past ±4 was tried, nor past ±2 in a cell that differs from the clean one only by an O atom or an added H. r²SCAN relaxed the likeliest forms, and some that were built by rule, with the charge +3, +2, +1, 0, −1, −2, −3 or −4. In each charge that it held, it also relaxed any new form among the lowest two that another learned potential found from those forms and 32 or more distortions. That search had two rounds, whose starts and forms are counted together, repeats included. The second had more and other distortions, and handed up to twice as many forms to r²SCAN. In the end, in the model of the images, one Gaussian and its dipole were replaced, unless that gave a lower energy, by three Gaussian charges of either sign, at the defect's centre and 4 Å above and below it, which add up to its own and are fitted to the far atoms' potential. The forms were then ranked again. HSE06 relaxed the lowest of them and further starts, with the charge +3, +2, +1, 0, −1 or −2. Each charge's lowest state was then solved again, in every functional, with a free spin and a search for lower electronic states. A charge counts only if it stays at the defect. Its periodic images are removed by this study's own solution of Komsa and Pasquarello's model, with a Gaussian charge and a fitted dipole between layers of calculated permittivity, lined up at the far atoms. As a check, HSE06 relaxed each state again in a cell of twice the area, without that search. A layer's band edges are calculated apart, in the same functional on a k-mesh, and lined up by the potential at its inner atoms. They are the bulk material's, and lack a thin layer's confinement, though a monolayer's are those of the lone sheet. A crystal's have r²SCAN's shift from spin–orbit coupling, which nothing else has, and a glass's lie in the tails of its bands. No energy has vibrations or temperature.", "known_errors": "Against 10 measured levels of dangling bonds at Si and SiC under SiO₂, HSE06 was 0.58 eV off on average (28% of the gap). That failed our check, as it did no better between like cases than predicting no change. On Si its +1/0 levels were on average 0.31 eV too low (28%), and its 0/−1 levels 0.13 eV too high (12%). On SiC those of a C adatom over a second-layer C, which may not be the measured centre, were 2.01 eV too high (62%). On the hollow site, which was tried afterwards, its +1/0 level was 0.43 eV too low (13%), and its 0/−1 level 0.92 eV too high (28%). Against 46 measured levels of main-group defects in bulk crystals, placed in the middle of such stacks' channels, HSE06 gave a value for 43, and was 0.13 eV off on average (7% of the gap). That missed our marks, but beat predicting no change between like cases. Against 24 measured levels of transition metals placed likewise, HSE06 was 0.18 eV off on average (13% of the gap). That passed our check. Against 9 measured levels in insulators, which are less surely assigned, HSE06 gave a value for 7, and was 0.54 eV off on average (8% of the insulator's calculated gap), mostly too low. That missed our marks, but beat predicting no change between like cases. Against 36 measured valence offsets at insulators, HSE06 was 0.73 eV off on average (36% of their size), mostly too low. That missed our marks, but beat predicting no change between like cases. HSE06's isotropic hyperfine couplings were a median of 22% from 9 measured ones. That missed our marks, but beat predicting no change between like cases. A 4×4 k-mesh moved r²SCAN's formation energies of seven defects by up to 0.03 eV (about 1%) in a stack on Si that is 12 Å wide, and a Si vacancy's by 0.18 eV (about 5%) in one of 11 Å. The search for forms had one round unless the method says two, and it can miss a lower one, above all in a glass. After one round, a harder search put some charge over 0.1 eV lower in r²SCAN in 18 of 70 random defects, by 0.55 eV on average (19% of those formation energies) and up to 1.3. After two, a third round did so in 8 of 50 others, by 0.47 eV on average (23% of those formation energies) and up to 1.0. A state with fewer than two unpaired electrons had our DFT code's light search for lower electronic states, and its standard one lowered none of 180 such states. In 139 defects, VASP's r²SCAN levels on the same structures differed by 0.02 eV on average (0.8% of the first layer's HSE06 gap).", "notes": ["In charge +3 the atoms ended in different forms in HSE06 and r²SCAN, so part of their difference is one of structure.", "In HSE06 the far atoms' potential fits the model of charge +3 poorly, so its correction is less sure.", "At a level outside the gap of GaN, one of the two charges would in time give its carrier to those bands. It stays at the defect here, since this thin cell's gap is wider or its own atoms hold it."], "conventions": "Edges, levels and orbitals count from each functional's own valence edge of GaN, where that layer comes nearest to the defect. A formation energy has the Fermi level there, and exchanges atoms with N₂ molecules. Atoms keep their numbers in the clean stack. The near atoms' places count from the defect's centre, with z across the layers. Each is at its periodic image nearest that, so a bond may cross the cell's edge. An IAO charge is an atom's charge in our DFT code's intrinsic atomic orbitals. A distortion includes any shift of whole layers against each other, which so small a cell can exaggerate.", "the_site_in_the_clean_stack_in_HSE06": {"atoms": [{"atom": "N68", "bonds_angstrom": ["Ga 1.940", "Ga 1.941", "Ga 1.941", "Ga 1.959"], "bond_angles_degrees": [109.0, 109.1, 109.1, 109.7, 110.0, 110.0], "iao_charge": -0.86}], "distances_between_its_neighbours_angstrom": [3.16, 3.17, 3.18, 3.18, 3.18, 3.19]}, "band_edges_eV": {"HSE06": {"GaN": {"valence": 0.0, "conduction": 3.21}, "amorphous Al₂SiO₅": {"valence": -0.95, "conduction": 4.77}}, "HISS": {"GaN": {"valence": 0.0, "conduction": 4.06}, "amorphous Al₂SiO₅": {"valence": -1.18, "conduction": 5.58}}, "TASK": {"GaN": {"valence": 0.0, "conduction": 3.11}, "amorphous Al₂SiO₅": {"valence": -0.77, "conduction": 5.75}}, "r²SCAN": {"GaN": {"valence": 0.0, "conduction": 2.36}, "amorphous Al₂SiO₅": {"valence": -0.69, "conduction": 3.93}}, "G₀W₀ from HSE06, in the bulk crystal, on HSE06's scale, with no like correction to the defect's levels": {"known_error": "G₀W₀'s edges aren't shown to be better than the hybrids'. It has no vertex terms or vibrations, its gap of Si is 1.41 eV, or 26% over the 1.12 measured at room temperature, and a start from r²SCAN made seven crystals' gaps 6 to 15% narrower.", "GaN": {"valence": -0.8, "conduction": 3.11}}}, "lowest held charges as the Fermi level rises through the gap of GaN": {"HSE06": ["+3", "+1"], "HISS": ["+3", "+1", "−1"], "TASK": ["+3", "+1", "−1"], "r²SCAN": ["+3", "+2", "+1"]}, "charge_transition_levels": [{"charges": "+3/+2", "eV": {"HSE06": 0.7, "HISS": 1.09, "TASK": 0.18, "r²SCAN": 0.07}, "against GaN": {"in the gap": ["HSE06", "HISS", "TASK", "r²SCAN"]}, "in_HSE06": {"both_charges_can_be_the_lowest": false, "mass_weighted_distortion_angstrom_root_u": 10.7, "note": "The two charges differ in their bonds, so the distortion and any relaxation energy include that rebonding, which may have a barrier.", "from the edges of GaN, eV": {"over_valence": 0.7, "under_conduction": 2.51}, "from the edges of amorphous Al₂SiO₅, eV": {"over_valence": 1.65, "under_conduction": 4.07}, "at the fixed atoms of charge +3": {"vertical_level_eV": 1.98, "relaxation_energy_eV": 1.28}, "at the fixed atoms of charge +2": {"vertical_level_eV": -0.23, "relaxation_energy_eV": 0.93}, "eV in a cell of twice the area": 0.6}}, {"charges": "+3/+1", "eV": {"HSE06": 0.67, "HISS": 1.09, "TASK": 0.13, "r²SCAN": 0.09}, "against GaN": {"in the gap": ["HSE06", "HISS", "TASK", "r²SCAN"]}, "in_HSE06": {"both_charges_can_be_the_lowest": true, "mass_weighted_distortion_angstrom_root_u": 12.4, "note": "The two charges differ in their bonds, so the distortion and any relaxation energy include that rebonding, which may have a barrier.", "from the edges of GaN, eV": {"over_valence": 0.67, "under_conduction": 2.54}, "from the edges of amorphous Al₂SiO₅, eV": {"over_valence": 1.62, "under_conduction": 4.1}, "eV in a cell of twice the area": 0.63}}, {"charges": "+2/+1", "eV": {"HSE06": 0.64, "HISS": 1.09, "TASK": 0.09, "r²SCAN": 0.11}, "against GaN": {"in the gap": ["HSE06", "HISS", "TASK", "r²SCAN"]}, "in_HSE06": {"both_charges_can_be_the_lowest": false, "mass_weighted_distortion_angstrom_root_u": 3.6, "from the edges of GaN, eV": {"over_valence": 0.64, "under_conduction": 2.57}, "from the edges of amorphous Al₂SiO₅, eV": {"over_valence": 1.59, "under_conduction": 4.13}, "at the fixed atoms of charge +2": {"vertical_level_eV": 1.63, "relaxation_energy_eV": 0.99}, "at the fixed atoms of charge +1": {"vertical_level_eV": -0.21, "relaxation_energy_eV": 0.85}, "eV in a cell of twice the area": 0.66}}, {"charges": "+1/0", "eV": {"HSE06": 3.31, "HISS": 3.99, "TASK": 2.84, "r²SCAN": 2.6}, "against GaN": {"over the conduction edge": ["HSE06", "r²SCAN"], "in the gap": ["HISS", "TASK"]}, "in_HSE06": {"both_charges_can_be_the_lowest": false, "mass_weighted_distortion_angstrom_root_u": 9.0, "note": "The two charges differ in their bonds, so the distortion and any relaxation energy include that rebonding, which may have a barrier.", "from the edges of GaN, eV": {"over_valence": 3.31, "under_conduction": -0.1}, "from the edges of amorphous Al₂SiO₅, eV": {"over_valence": 4.25, "under_conduction": 1.46}, "at the fixed atoms of charge +1": {"vertical_level_eV": 3.88, "relaxation_energy_eV": 0.57}, "at the fixed atoms of charge 0": {"vertical_level_eV": 2.28, "relaxation_energy_eV": 1.02}, "eV in a cell of twice the area": 3.36}}, {"charges": "+1/−1", "eV": {"HSE06": 3.27, "HISS": 3.86, "TASK": 2.81, "r²SCAN": 2.63}, "against GaN": {"over the conduction edge": ["HSE06", "r²SCAN"], "in the gap": ["HISS", "TASK"]}, "in_HSE06": {"both_charges_can_be_the_lowest": true, "mass_weighted_distortion_angstrom_root_u": 10.8, "note": "The two charges differ in their bonds, so the distortion and any relaxation energy include that rebonding, which may have a barrier.", "from the edges of GaN, eV": {"over_valence": 3.27, "under_conduction": -0.06}, "from the edges of amorphous Al₂SiO₅, eV": {"over_valence": 4.22, "under_conduction": 1.5}, "eV in a cell of twice the area": 3.29}}, {"charges": "0/−1", "eV": {"HSE06": 3.23, "HISS": 3.73, "TASK": 2.78, "r²SCAN": 2.65}, "against GaN": {"over the conduction edge": ["HSE06", "r²SCAN"], "in the gap": ["HISS", "TASK"]}, "in_HSE06": {"both_charges_can_be_the_lowest": false, "mass_weighted_distortion_angstrom_root_u": 3.2, "from the edges of GaN, eV": {"over_valence": 3.23, "under_conduction": -0.02}, "from the edges of amorphous Al₂SiO₅, eV": {"over_valence": 4.18, "under_conduction": 1.54}, "at the fixed atoms of charge 0": {"vertical_level_eV": 3.93, "relaxation_energy_eV": 0.71}, "at the fixed atoms of charge −1": {"vertical_level_eV": 2.44, "relaxation_energy_eV": 0.79}, "eV in a cell of twice the area": 3.23}}], "U = E(q+1) + E(q−1) − 2E(q), in eV, by q": {"+2": {"HSE06": -0.06, "HISS": -0.01, "TASK": -0.09, "r²SCAN": 0.03}, "+1": {"HSE06": 2.67, "HISS": 2.91, "TASK": 2.75, "r²SCAN": 2.5}, "0": {"HSE06": -0.08, "HISS": -0.27, "TASK": -0.06, "r²SCAN": 0.04}}, "charge_states": [{"charge": "+3", "formation_energy_eV": {"HSE06": -0.49, "HISS": -1.49, "r²SCAN": 1.46}, "in_HSE06": {"net_spin_moment_mu_B": 0, "atoms": [{"atom": "Ga86", "bonds_angstrom": {"N72": 1.863, "N71": 1.87, "N101": 1.873}, "bond_angles_degrees": [116.3, 116.4, 121.4], "iao_charge": 0.9, "iao_charge_in_the_clean_stack": 0.85}, {"atom": "Ga81", "bonds_angstrom": {"N63": 1.859, "N67": 1.867, "N96": 1.873}, "bond_angles_degrees": [115.4, 117.6, 121.2], "iao_charge": 0.91, "iao_charge_in_the_clean_stack": 0.86}, {"atom": "Ga82", "bonds_angstrom": {"N69": 1.911, "N64": 1.913, "N97": 1.994, "N37": 2.145}, "bond_angles_degrees": [83.7, 84.6, 103.4, 105.3, 127.0, 159.5], "iao_charge": 0.87, "iao_charge_in_the_clean_stack": 0.85}, {"atom": "Ga53", "bonds_angstrom": {"N37": 1.873, "N36": 1.931, "N41": 1.936, "N8": 1.964}, "bond_angles_degrees": [90.5, 90.9, 115.0, 117.2, 117.5, 118.3], "iao_charge": 0.86, "iao_charge_in_the_clean_stack": 0.86}, {"atom": "N8", "bonds_angstrom": {"Ga22": 1.843, "Ga26": 1.943, "Ga21": 1.945, "Ga53": 1.964}, "bond_angles_degrees": [90.3, 90.4, 114.0, 116.5, 118.4, 118.8], "iao_charge": -0.88, "iao_charge_in_the_clean_stack": -0.89}, {"atom": "Al177", "bonds_angstrom": {"O264": 1.669, "O242": 1.728, "O190": 1.742, "O273": 1.771}, "bond_angles_degrees": [89.5, 107.0, 109.0, 109.3, 112.4, 127.3], "iao_charge": 1.36, "iao_charge_in_the_clean_stack": 1.27}, {"atom": "Ga22", "bonds_angstrom": {"N8": 1.843, "N9": 1.9, "N4": 1.923, "O273": 1.986}, "bond_angles_degrees": [79.1, 91.6, 109.3, 117.5, 119.3, 122.3], "iao_charge": 0.91, "iao_charge_in_the_clean_stack": 0.85}, {"atom": "N37", "bonds_angstrom": {"Ga53": 1.873, "Ga49": 1.952, "Ga54": 1.957, "Ga82": 2.145}, "bond_angles_degrees": [88.6, 90.1, 113.1, 115.4, 115.6, 129.8], "iao_charge": -0.85, "iao_charge_in_the_clean_stack": -0.85}], "distances_across_the_defect_angstrom": {"Ga82–Ga53": 3.64, "Ga86–Ga82": 3.73, "Ga81–Ga82": 3.77, "Ga86–Ga81": 3.84, "Ga86–Ga53": 3.91, "Ga81–Ga53": 3.94}, "new_bonds_angstrom": {"N8–Ga53": 1.96, "Ga22–O273": 1.99, "N37–Ga82": 2.15, "O217–Al271": 2.07}, "broken_bonds_angstrom": {"N8–Al177": 3.26, "Ga22–N37": 3.51, "Al223–O233": 3.3, "O254–Al271": 3.38}, "largest_move_of_a_host_atom_angstrom": {"within 5 Å": 1.0, "beyond": 0.99}, "localised_orbitals": [{"eV": 1.83, "spin": "both", "filling": 0.0, "share_on_the_near_atoms": 0.82, "largest_shares": {"Ga86": 0.18, "Ga81": 0.17, "Ga82": 0.11, "N37": 0.06}}, {"eV": 3.96, "spin": "both", "filling": 0.0, "share_on_the_near_atoms": 0.42, "largest_shares": {"Ga86": 0.1, "Ga81": 0.08, "Ga82": 0.05, "N72": 0.02}}, {"eV": 4.03, "spin": "both", "filling": 0.0, "share_on_the_near_atoms": 0.47, "largest_shares": {"Ga81": 0.1, "Ga86": 0.09, "Ga82": 0.05, "N72": 0.03}}], "included_correction_for_periodic_images_eV": 1.18, "near_atoms_angstrom": {"Ga82": [-1.49, 1.47, 0.49], "N37": [-1.16, 1.16, -1.6], "Ga86": [2.14, 0.61, 0.75], "Ga81": [-0.52, -2.17, 0.76], "Ga53": [0.03, 0.0, -2.48], "N97": [-1.29, 1.25, 2.47], "N36": [-0.41, -1.88, -2.5], "N101": [1.77, 0.5, 2.58], "N41": [1.89, 0.51, -2.51], "N96": [-0.45, -1.8, 2.6], "N63": [-2.23, -2.29, 0.04], "N72": [2.21, 2.33, 0.03], "N67": [0.92, -3.08, 0.01], "N71": [3.12, -0.79, 0.02], "Ga113": [-0.02, 0.0, 3.23], "N64": [-3.23, 0.76, 0.14], "N69": [-0.86, 3.23, 0.12], "Ga49": [-3.05, 0.72, -1.79], "Ga54": [-0.79, 3.07, -1.83], "N8": [-0.04, 0.07, -4.44], "Ga21": [-0.45, -1.83, -4.5], "Ga26": [1.84, 0.55, -4.5], "Ga22": [-1.28, 1.25, -5.11], "N9": [-0.76, 3.07, -5.27], "N4": [-3.14, 0.78, -5.33], "O264": [0.38, -1.12, -6.89], "O273": [-1.39, 1.05, -7.08], "Al177": [0.11, 0.32, -7.69], "O242": [0.92, 1.82, -7.44], "O190": [-0.1, -0.06, -9.38]}}, "change of HSE06's formation energy in a cell of twice the area, eV": 0.03}, {"charge": "+2", "formation_energy_eV": {"HSE06": 0.21, "HISS": -0.4, "r²SCAN": 1.54}, "in_HSE06": {"net_spin_moment_mu_B": 1, "atoms": [{"atom": "Ga86", "bonds_angstrom": {"N72": 1.902, "N101": 1.907, "N71": 1.907}, "bond_angles_degrees": [112.3, 112.9, 114.8], "iao_charge": 0.77, "iao_charge_in_the_clean_stack": 0.85}, {"atom": "Ga81", "bonds_angstrom": {"N63": 1.897, "N67": 1.903, "N96": 1.905}, "bond_angles_degrees": [111.8, 114.1, 115.0], "iao_charge": 0.78, "iao_charge_in_the_clean_stack": 0.86}, {"atom": "Ga82", "bonds_angstrom": {"N97": 1.898, "N64": 1.9, "N69": 1.901}, "bond_angles_degrees": [112.2, 114.2, 114.5], "iao_charge": 0.77, "iao_charge_in_the_clean_stack": 0.85}, {"atom": "Ga53", "bonds_angstrom": {"N37": 1.918, "N36": 1.921, "N41": 1.924, "N8": 2.004}, "bond_angles_degrees": [91.2, 91.6, 91.7, 119.4, 120.0, 120.3], "iao_charge": 0.85, "iao_charge_in_the_clean_stack": 0.86}, {"atom": "N8", "bonds_angstrom": {"Ga22": 1.885, "Ga26": 1.899, "Ga21": 1.904, "Ga53": 2.004}, "bond_angles_degrees": [89.0, 89.1, 90.8, 119.4, 119.6, 121.0], "iao_charge": -0.9, "iao_charge_in_the_clean_stack": -0.89}, {"atom": "Al177", "bonds_angstrom": {"O264": 1.674, "O242": 1.728, "O273": 1.759, "O190": 1.772}, "bond_angles_degrees": [89.4, 103.5, 106.7, 113.3, 121.3, 122.1], "iao_charge": 1.36, "iao_charge_in_the_clean_stack": 1.27}, {"atom": "Al223", "bonds_angstrom": {"O202": 1.733, "O236": 1.748, "O254": 1.764, "O186": 1.819}, "bond_angles_degrees": [89.9, 95.3, 108.4, 109.2, 124.3, 129.2], "iao_charge": 1.4, "iao_charge_in_the_clean_stack": 1.37}, {"atom": "O233", "bonds_angstrom": {"Si205": 1.605, "Al230": 1.759}, "bond_angles_degrees": [154.7], "iao_charge": -0.9, "iao_charge_in_the_clean_stack": -0.86}], "distances_across_the_defect_angstrom": {"Ga86–Ga82": 3.42, "Ga86–Ga81": 3.44, "Ga81–Ga82": 3.46, "Ga86–Ga53": 3.82, "Ga81–Ga53": 3.85, "Ga82–Ga53": 3.86}, "new_bonds_angstrom": {"N8–Ga53": 2.0}, "broken_bonds_angstrom": {"N8–Al177": 3.08, "Al223–O233": 2.73}, "largest_move_of_a_host_atom_angstrom": {"within 5 Å": 0.62, "beyond": 0.51}, "hirshfeld_spins": {"Ga86": 0.18, "Ga82": 0.17, "Ga81": 0.17, "N101": 0.04}, "hyperfine_couplings_MHz": [{"atom": "Ga86", "isotope": "Ga-69", "isotropic": 145.1, "principal_values": [108.0, 108.2, 219.1]}, {"atom": "Ga82", "isotope": "Ga-69", "isotropic": 141.1, "principal_values": [105.2, 105.2, 212.9]}, {"atom": "Ga81", "isotope": "Ga-69", "isotropic": 134.6, "principal_values": [99.7, 99.9, 204.2]}, {"atom": "Ga53", "isotope": "Ga-69", "isotropic": -20.2, "principal_values": [-21.7, -21.7, -17.2]}], "localised_orbitals": [{"eV": 0.01, "spin": "up", "filling": 1.0, "share_on_the_near_atoms": 0.81, "largest_shares": {"Ga86": 0.15, "Ga82": 0.15, "Ga81": 0.15, "N101": 0.04}}, {"eV": 1.43, "spin": "down", "filling": 0.0, "share_on_the_near_atoms": 0.85, "largest_shares": {"Ga86": 0.17, "Ga82": 0.17, "Ga81": 0.17, "N101": 0.04}}, {"eV": 3.36, "spin": "up", "filling": 0.0, "share_on_the_near_atoms": 0.44, "largest_shares": {"Ga81": 0.13, "Ga86": 0.1, "N63": 0.03, "Ga82": 0.03}}, {"eV": 3.56, "spin": "up", "filling": 0.0, "share_on_the_near_atoms": 0.75, "largest_shares": {"Ga82": 0.25, "Ga86": 0.12, "Ga81": 0.09, "N64": 0.05}}], "included_correction_for_periodic_images_eV": 0.52, "near_atoms_angstrom": {"Ga86": [1.91, 0.55, 0.7], "Ga81": [-0.46, -1.93, 0.7], "Ga82": [-1.41, 1.4, 0.74], "Ga53": [0.01, 0.01, -2.58], "N36": [-0.44, -1.85, -2.51], "N64": [-3.07, 0.77, 0.07], "N101": [1.76, 0.51, 2.6], "N63": [-2.2, -2.29, 0.05], "N41": [1.86, 0.54, -2.52], "N96": [-0.44, -1.78, 2.6], "N69": [-0.85, 3.07, 0.03], "N67": [0.91, -3.06, 0.01], "N37": [-1.37, 1.34, -2.55], "N71": [3.1, -0.77, 0.02], "N72": [2.21, 2.31, 0.04], "N97": [-1.3, 1.28, 2.63], "Ga113": [0.0, -0.01, 3.28], "N8": [0.02, 0.0, -4.58], "Ga21": [-0.45, -1.84, -4.54], "Ga26": [1.83, 0.55, -4.55], "Ga22": [-1.35, 1.3, -4.62], "O264": [0.77, -1.14, -7.0], "O273": [-1.36, 0.98, -7.08], "Al177": [0.15, 0.27, -7.65], "O242": [0.93, 1.8, -7.41], "O186": [0.01, 4.28, -7.75], "Si205": [1.4, 5.06, -7.23], "O190": [-0.09, -0.13, -9.36], "O236": [-0.56, 2.46, -9.58], "Al230": [2.12, -3.83, -9.24], "O233": [1.92, -5.4, -8.47], "Al223": [-0.14, 4.16, -9.56], "O202": [-1.3, 5.05, -10.49], "O254": [1.07, 4.45, -10.8]}}, "change of HSE06's formation energy in a cell of twice the area, eV": -0.08, "higher_forms_without_the_electronic_search": {"r²SCAN": [{"eV_higher": 0.34, "net_spin_moment_mu_B": 1, "new_bonds_angstrom": {"N8–Ga53": 1.98, "Ga22–O273": 2.02, "N37–Ga82": 2.26, "O217–Al271": 2.07}, "broken_bonds_angstrom": {"N8–Al177": 3.23, "Ga22–N37": 3.32, "Al223–O233": 3.26, "O254–Al271": 3.35}}]}}, {"charge": "+1", "formation_energy_eV": {"HSE06": 0.85, "HISS": 0.69, "r²SCAN": 1.64}, "in_HSE06": {"net_spin_moment_mu_B": 0, "atoms": [{"atom": "Ga86", "bonds_angstrom": {"N101": 1.948, "N72": 1.957, "N71": 1.963}, "bond_angles_degrees": [107.2, 107.7, 107.8], "iao_charge": 0.66, "iao_charge_in_the_clean_stack": 0.85}, {"atom": "Ga81", "bonds_angstrom": {"N96": 1.948, "N63": 1.95, "N67": 1.958}, "bond_angles_degrees": [106.7, 108.0, 108.7], "iao_charge": 0.67, "iao_charge_in_the_clean_stack": 0.86}, {"atom": "Ga82", "bonds_angstrom": {"N97": 1.941, "N64": 1.952, "N69": 1.954}, "bond_angles_degrees": [107.1, 107.7, 108.7], "iao_charge": 0.66, "iao_charge_in_the_clean_stack": 0.85}, {"atom": "Ga53", "bonds_angstrom": {"N37": 1.92, "N36": 1.921, "N41": 1.923, "N8": 2.031}, "bond_angles_degrees": [90.4, 90.8, 90.9, 119.6, 120.0, 120.3], "iao_charge": 0.85, "iao_charge_in_the_clean_stack": 0.86}, {"atom": "N8", "bonds_angstrom": {"Ga22": 1.884, "Ga26": 1.898, "Ga21": 1.904, "Ga53": 2.031}, "bond_angles_degrees": [88.4, 88.5, 90.0, 119.4, 119.6, 121.0], "iao_charge": -0.91, "iao_charge_in_the_clean_stack": -0.89}, {"atom": "Al177", "bonds_angstrom": {"O264": 1.675, "O242": 1.728, "O273": 1.758, "O190": 1.777}, "bond_angles_degrees": [89.4, 103.0, 106.0, 113.1, 121.1, 123.7], "iao_charge": 1.35, "iao_charge_in_the_clean_stack": 1.27}, {"atom": "Al223", "bonds_angstrom": {"O202": 1.735, "O236": 1.749, "O254": 1.768, "O186": 1.819}, "bond_angles_degrees": [89.6, 95.3, 107.8, 108.7, 124.1, 130.3], "iao_charge": 1.39, "iao_charge_in_the_clean_stack": 1.37}, {"atom": "O233", "bonds_angstrom": {"Si205": 1.61, "Al230": 1.761}, "bond_angles_degrees": [153.2], "iao_charge": -0.9, "iao_charge_in_the_clean_stack": -0.86}], "distances_across_the_defect_angstrom": {"Ga86–Ga82": 3.03, "Ga86–Ga81": 3.05, "Ga81–Ga82": 3.07, "Ga86–Ga53": 3.66, "Ga81–Ga53": 3.68, "Ga82–Ga53": 3.69}, "new_bonds_angstrom": {"N8–Ga53": 2.03}, "broken_bonds_angstrom": {"N8–Al177": 3.07, "Al223–O233": 2.69}, "largest_move_of_a_host_atom_angstrom": {"within 5 Å": 0.61, "beyond": 0.5}, "localised_orbitals": [{"eV": 0.05, "spin": "both", "filling": 1.0, "share_on_the_near_atoms": 0.74, "largest_shares": {"Ga86": 0.13, "Ga82": 0.13, "Ga81": 0.13, "N101": 0.04}}, {"eV": 3.68, "spin": "both", "filling": 0.0, "share_on_the_near_atoms": 0.39, "largest_shares": {"Ga81": 0.1, "Ga86": 0.08, "Ga82": 0.04, "N72": 0.03}}, {"eV": 3.93, "spin": "both", "filling": 0.0, "share_on_the_near_atoms": 0.72, "largest_shares": {"Ga82": 0.22, "Ga86": 0.12, "Ga81": 0.1, "N71": 0.05}}, {"eV": 4.18, "spin": "both", "filling": 0.0, "share_on_the_near_atoms": 0.47, "largest_shares": {"Ga81": 0.12, "Ga86": 0.11, "Ga82": 0.04, "N72": 0.04}}], "included_correction_for_periodic_images_eV": 0.13, "near_atoms_angstrom": {"Ga81": [-0.41, -1.71, 0.66], "Ga86": [1.69, 0.49, 0.66], "Ga82": [-1.24, 1.24, 0.69], "Ga53": [0.01, 0.01, -2.56], "N64": [-3.04, 0.77, 0.08], "N63": [-2.18, -2.27, 0.06], "N69": [-0.85, 3.04, 0.04], "N67": [0.89, -3.03, 0.02], "N36": [-0.45, -1.85, -2.52], "N71": [3.07, -0.76, 0.03], "N72": [2.2, 2.29, 0.05], "N101": [1.75, 0.51, 2.6], "N96": [-0.44, -1.77, 2.61], "N41": [1.86, 0.54, -2.53], "N97": [-1.29, 1.27, 2.63], "N37": [-1.38, 1.34, -2.56], "Ga113": [0.0, 0.0, 3.3], "N8": [0.02, 0.0, -4.59], "Ga21": [-0.45, -1.84, -4.53], "Ga26": [1.83, 0.55, -4.54], "Ga22": [-1.35, 1.3, -4.6], "O264": [0.81, -1.14, -7.01], "O273": [-1.36, 0.97, -7.09], "Al177": [0.15, 0.27, -7.64], "O242": [0.93, 1.8, -7.41], "O186": [0.0, 4.27, -7.74], "Si205": [1.39, 5.06, -7.22], "O190": [-0.09, -0.13, -9.35], "O236": [-0.56, 2.47, -9.59], "Al230": [2.11, -3.84, -9.24], "O233": [1.9, -5.42, -8.49], "Al223": [-0.14, 4.16, -9.55], "O202": [-1.3, 5.04, -10.49], "O254": [1.08, 4.44, -10.81]}}, "change of HSE06's formation energy in a cell of twice the area, eV": -0.06, "higher_forms_without_the_electronic_search": {"HSE06": [{"eV_higher": 0.17, "net_spin_moment_mu_B": 0}], "r²SCAN": [{"eV_higher": 0.14, "net_spin_moment_mu_B": 0}]}}, {"charge": "0", "formation_energy_eV": {"HSE06": 4.16, "HISS": 4.68, "r²SCAN": 4.24}, "in_HSE06": {"net_spin_moment_mu_B": 1, "atoms": [{"atom": "Ga86", "bonds_angstrom": {"N72": 1.95, "N101": 1.951, "N71": 2.008}, "bond_angles_degrees": [104.8, 106.0, 110.3], "iao_charge": 0.61, "iao_charge_in_the_clean_stack": 0.85}, {"atom": "Ga81", "bonds_angstrom": {"N63": 1.95, "N67": 1.957, "N96": 2.003}, "bond_angles_degrees": [105.1, 105.7, 110.4], "iao_charge": 0.61, "iao_charge_in_the_clean_stack": 0.86}, {"atom": "Ga82", "bonds_angstrom": {"N97": 1.948, "N69": 1.951, "N64": 1.999}, "bond_angles_degrees": [104.3, 105.5, 111.2], "iao_charge": 0.62, "iao_charge_in_the_clean_stack": 0.85}, {"atom": "Ga53", "bonds_angstrom": {"N36": 1.939, "N41": 1.957, "N37": 1.958}, "bond_angles_degrees": [105.7, 111.4, 111.6], "iao_charge": 0.65, "iao_charge_in_the_clean_stack": 0.86}], "distances_across_the_defect_angstrom": {"Ga86–Ga82": 2.89, "Ga81–Ga53": 2.94, "Ga81–Ga82": 3.11, "Ga86–Ga81": 3.14, "Ga82–Ga53": 3.17, "Ga86–Ga53": 3.19}, "largest_move_of_a_host_atom_angstrom": {"within 5 Å": 0.15, "beyond": 0.04}, "hirshfeld_spins": {"Ga86": 0.15, "Ga53": 0.14, "Ga81": 0.14, "Ga82": 0.13}, "hyperfine_couplings_MHz": [{"atom": "Ga86", "isotope": "Ga-69", "isotropic": 842.3, "principal_values": [804.3, 806.5, 916.1]}, {"atom": "Ga81", "isotope": "Ga-69", "isotropic": 803.5, "principal_values": [769.8, 770.8, 870.0]}, {"atom": "Ga53", "isotope": "Ga-69", "isotropic": 645.4, "principal_values": [611.6, 614.7, 709.8]}, {"atom": "Ga82", "isotope": "Ga-69", "isotropic": 585.1, "principal_values": [553.5, 554.4, 647.3]}], "localised_orbitals": [{"eV": 0.07, "spin": "down", "filling": 1.0, "share_on_the_near_atoms": 0.76, "largest_shares": {"Ga82": 0.11, "Ga81": 0.11, "Ga86": 0.1, "Ga53": 0.09}}, {"eV": 2.55, "spin": "up", "filling": 1.0, "share_on_the_near_atoms": 0.84, "largest_shares": {"Ga86": 0.14, "Ga81": 0.13, "Ga53": 0.13, "Ga82": 0.12}}, {"eV": 3.76, "spin": "down", "filling": 0.0, "share_on_the_near_atoms": 0.67, "largest_shares": {"Ga86": 0.12, "Ga81": 0.12, "Ga53": 0.09, "Ga82": 0.09}}, {"eV": 4.12, "spin": "down", "filling": 0.0, "share_on_the_near_atoms": 0.37, "largest_shares": {"Ga53": 0.1, "Ga82": 0.06, "Ga81": 0.03, "N41": 0.03}}, {"eV": 4.19, "spin": "up", "filling": 0.0, "share_on_the_near_atoms": 0.67, "largest_shares": {"Ga82": 0.11, "Ga86": 0.11, "Ga81": 0.11, "Ga53": 0.08}}], "included_correction_for_periodic_images_eV": 0.0, "near_atoms_angstrom": {"Ga81": [-0.44, -1.73, 0.51], "Ga82": [-1.16, 1.29, 0.7], "Ga86": [1.65, 0.6, 0.68], "Ga53": [-0.05, -0.11, -1.92], "N41": [1.72, 0.5, -2.5], "N96": [-0.44, -1.73, 2.51], "N64": [-2.98, 0.78, 0.07], "N71": [3.02, -0.71, 0.04], "N37": [-1.31, 1.24, -2.56], "N67": [0.89, -3.06, -0.03], "N69": [-0.86, 3.09, 0.01], "N63": [-2.23, -2.31, 0.0], "N97": [-1.3, 1.29, 2.64], "N101": [1.77, 0.53, 2.63], "N72": [2.23, 2.35, 0.03], "N36": [-0.46, -1.87, -2.63], "Ga113": [0.0, 0.01, 3.27]}}, "change of HSE06's formation energy in a cell of twice the area, eV": 0.0, "higher_forms_without_the_electronic_search": {"r²SCAN": [{"eV_higher": 0.03, "net_spin_moment_mu_B": 1}]}}, {"charge": "−1", "formation_energy_eV": {"HSE06": 7.39, "HISS": 8.41, "r²SCAN": 6.89}, "in_HSE06": {"net_spin_moment_mu_B": 0, "atoms": [{"atom": "Ga86", "bonds_angstrom": {"N72": 1.968, "N101": 1.974, "N71": 2.094, "Ga82": 2.645}, "bond_angles_degrees": [97.6, 98.5, 100.8, 101.7, 110.8, 145.6], "iao_charge": 0.54, "iao_charge_in_the_clean_stack": 0.85}, {"atom": "Ga81", "bonds_angstrom": {"N63": 1.974, "N67": 1.98, "N96": 2.093, "Ga53": 2.652}, "bond_angles_degrees": [97.3, 98.5, 101.1, 101.5, 110.2, 146.1], "iao_charge": 0.54, "iao_charge_in_the_clean_stack": 0.86}, {"atom": "Ga82", "bonds_angstrom": {"N97": 1.969, "N69": 1.97, "N64": 2.084, "Ga86": 2.645}, "bond_angles_degrees": [98.0, 98.2, 100.1, 101.5, 111.8, 145.9], "iao_charge": 0.55, "iao_charge_in_the_clean_stack": 0.85}, {"atom": "Ga53", "bonds_angstrom": {"N36": 1.973, "N41": 2.01, "N37": 2.013, "Ga81": 2.652}, "bond_angles_degrees": [82.0, 99.6, 109.4, 109.7, 125.5, 127.3], "iao_charge": 0.55, "iao_charge_in_the_clean_stack": 0.86}], "distances_across_the_defect_angstrom": {"Ga86–Ga82": 2.65, "Ga81–Ga53": 2.65, "Ga81–Ga82": 3.07, "Ga86–Ga81": 3.11, "Ga82–Ga53": 3.13, "Ga86–Ga53": 3.15}, "new_bonds_angstrom": {"Ga53–Ga81": 2.65, "Ga82–Ga86": 2.65}, "largest_move_of_a_host_atom_angstrom": {"within 5 Å": 0.29, "beyond": 0.09}, "localised_orbitals": [{"eV": 0.15, "spin": "both", "filling": 1.0, "share_on_the_near_atoms": 0.6, "largest_shares": {"Ga81": 0.08, "Ga86": 0.07, "Ga82": 0.07, "Ga53": 0.07}}, {"eV": 2.7, "spin": "both", "filling": 1.0, "share_on_the_near_atoms": 0.85, "largest_shares": {"Ga86": 0.14, "Ga53": 0.14, "Ga81": 0.13, "Ga82": 0.13}}, {"eV": 4.74, "spin": "both", "filling": 0.0, "share_on_the_near_atoms": 0.43, "largest_shares": {"Ga81": 0.08, "Ga53": 0.07, "Ga82": 0.05, "Ga86": 0.05}}, {"eV": 4.84, "spin": "both", "filling": 0.0, "share_on_the_near_atoms": 0.42, "largest_shares": {"Ga86": 0.09, "Ga82": 0.08, "Ga81": 0.04, "N71": 0.04}}, {"eV": 5.15, "spin": "both", "filling": 0.0, "share_on_the_near_atoms": 0.39, "largest_shares": {"Ga81": 0.08, "Ga53": 0.07, "Ga82": 0.05, "Ga86": 0.04}}], "included_correction_for_periodic_images_eV": 0.11, "near_atoms_angstrom": {"Ga81": [-0.43, -1.68, 0.37], "Ga82": [-1.02, 1.32, 0.74], "Ga53": [-0.07, -0.22, -1.82], "Ga86": [1.55, 0.69, 0.73], "N96": [-0.43, -1.7, 2.46], "N64": [-2.93, 0.79, 0.09], "N41": [1.69, 0.48, -2.48], "N71": [2.99, -0.68, 0.06], "N37": [-1.29, 1.21, -2.55], "N67": [0.89, -3.08, -0.04], "N63": [-2.26, -2.33, -0.01], "N69": [-0.86, 3.14, 0.01], "N97": [-1.3, 1.33, 2.68], "Ga113": [0.01, 0.03, 3.27], "N101": [1.79, 0.56, 2.68], "N72": [2.26, 2.39, 0.04], "N36": [-0.48, -1.94, -2.7]}}, "change of HSE06's formation energy in a cell of twice the area, eV": -0.01, "higher_forms_without_the_electronic_search": {"r²SCAN": [{"eV_higher": 0.06, "net_spin_moment_mu_B": 0, "new_bonds_angstrom": {"Ga53–Ga86": 2.65, "Ga81–Ga82": 2.65}}]}}], "to_add_to_HSE06's_formation_energies_eV": {"with N from GaN that is in equilibrium with the element Ga": -1.12}, "HSE06's levels beyond that range, without the electronic search, eV": {"−1/−2": 4.41}, "charges_tried_and_not_held": {"r²SCAN": {"−2": "an electron lay in the stack's own empty states, wholly or in part", "−3": "an electron lay in the stack's own empty states, wholly or in part", "−4": "an electron lay in the stack's own empty states, wholly or in part"}}, "agreement_of_the_functionals": {"formation_energies_of_one_sign": "3 of 5"}, "run_times": ["r²SCAN relaxation in our DFT code, 45 runs (274 to 275 atoms): 114 to 1,066 s each on 16 vCPUs (AMD EPYC, AMD EPYC 9755, Intel Xeon, Intel Xeon 6975P-C, Intel Xeon Platinum 8375C, Intel Xeon Platinum 8488C).", "search of the defect's forms with the learned potential PET-MAD, 2 runs (274 atoms): 267 to 476 s each on 16 vCPUs (AMD EPYC).", "r²SCAN single point with a search for lower states in our DFT code, 6 runs (274 to 275 atoms): 134 to 396 s each on 16 vCPUs (AMD EPYC, Intel Xeon, Intel Xeon 6975P-C).", "r²SCAN rough single points on the proposed forms in our DFT code, 4 runs (274 atoms): 120 to 156 s each on 16 vCPUs (AMD EPYC).", "relaxations with a learned potential, and not DFT, 10 runs (274 atoms): 5 to 13 s each on one shared H100.", "HSE06 relaxation in our DFT code, 5 runs (274 to 275 atoms): 362 to 788 s each on 16 vCPUs (AMD EPYC, Intel Xeon).", "HSE06 single point with a search for lower states in our DFT code (275 atoms): 43 s on one H200.", "HSE06 relaxation in our DFT code, 3 runs (274 atoms): 519 to 731 s each on 32 vCPUs (AMD EPYC, Intel Xeon).", "HSE06 single point with a search for lower states in our DFT code, 13 runs (274 atoms): 685 to 2,437 s each on 32 vCPUs (AMD EPYC, Intel Xeon).", "r²SCAN single point with a search for lower states in our DFT code (274 atoms): 13 s on one H100.", "HISS single point with a search for lower states in our DFT code, 5 runs (274 atoms): 696 to 3,205 s each on 32 vCPUs (AMD EPYC, Intel Xeon).", "HISS single point with a search for lower states in our DFT code (275 atoms): 75 s on one H100.", "TASK single point with a search for lower states in our DFT code, 6 runs (274 to 275 atoms): 131 to 1,046 s each on 16 vCPUs (AMD EPYC, Intel Xeon).", "r²SCAN relaxation in our DFT code (275 atoms): 13 s on one H100.", "HSE06 relaxation in our DFT code (550 atoms): 34 s on one H200.", "HSE06 relaxation in our DFT code, 5 runs (549 atoms): 45 to 96 s each on one H100."]}